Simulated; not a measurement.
{"formula": "Ca3Ge4", "space_group": "P6_3/m", "property": "point defect", "of": {"defect": "Al on Ge's site", "site": ["Ge", "6h", 0.3697, 0.0563, 0.25]}, "method": {"name": "r²SCAN supercell at one k-point, searched from several starting structures in PBEsol, corrected for its size, and set against HSE06's band edges", "program": "VASP 6.6.1, with our DFT code for the band edges and the permittivity, and pydefect 0.10.1 for the correction", "known_error": "Twenty-four acceptors' levels were 0.26 eV from measured ones on average, and mostly too deep; formation energies were 0.5 eV off for Schottky and Frenkel pairs, nearly all in halides, and a like calculation of neutral oxygen vacancies was 0.8 eV off."}, "caution": "Some of these results are doubtful; see the notes after them.", "structure": {"cell": {"a": 8.711, "c": 15.166}, "sites": [["Ca", "2a", 0, 0, 0.25], ["Ca", "2b", 0, 0, 0], ["Ca", "2c", "1/3", "2/3", 0.25], ["Ca", "12i", 0.0914, 0.4252, 0.5997], ["Ge", "2d", "2/3", "1/3", 0.25], ["Ge", "4f", "1/3", "2/3", 0.0526], ["Ge", "6h", 0.3697, 0.0563, 0.25], ["Ge", "12i", 0.0897, 0.3462, 0.1049]], "relaxed_in": "r²SCAN", "starting_structure": "a calculated one from the Materials Project"}, "values": {"host_band_gap_eV": 0.7, "stable_charges": [0, -1], "transition_levels": [{"charges": "0/-1", "above_valence_band_eV": 0.42, "below_conduction_band_eV": 0.28}], "formation_energy_with_fermi_level_at_valence_band_top_eV": {"+1": 0.73, "0": 0.64, "-1": 1.06}, "formation_energy_with_fermi_level_in_mid_gap_eV": 0.64, "growth_for_these_energies": {"favours_the_defect": "most", "chemical_potentials_from_elements_at_0_K_eV": {"Al": -0.36, "Ge": -0.17}, "in_equilibrium_with": ["the phases into which the crystal would decompose, in its place", "solid CaGe from the Materials Project", "solid CaGe₂ from the Materials Project", "solid CaAl₂Ge₂ from the Materials Project"]}, "unpaired_electrons": {"0": 1, "-1": 0}, "capture_of_a_carrier": {"charge_before": -1, "captures": "hole", "zero_phonon_line_eV": 0.42, "relaxation_energy_eV": 0.07, "mean_phonon_energy_meV": null, "huang_rhys_factor": null, "classical_barrier_to_nonradiative_capture_eV": null, "emission_peak_if_radiative_eV": 0.35, "emission_width_at_300_K_eV": 0.14}}, "ground_state": {"method": "r²SCAN", "program": "our DFT code", "energy_above_hull_meV_per_atom": 13, "magnetic_order": "none"}, "notes_on_the_results": {"notes": ["Charges from +1 to −1 were calculated, in a supercell of 126 atoms whose images lie 15.1 Å apart. There, at one mean-value k-point, away from Γ, VASP relaxed ten defect structures with PBEsol, and then, with r²SCAN, the best at each charge that the defect held. A relaxation stops, often at its first step in the second functional, once it is predicted to gain under 4 meV more in the first or 8 meV in the second, and that gain is counted. One that runs out of steps may have up to 50 meV left. The size correction (after Kumagai and Oba) uses a static permittivity of 26 to 30 by axis, from our DFT code's perturbation theory with r²SCAN. That functional gives this crystal a direct gap of only 0.53 eV, so the permittivity is a rough one, from a coarse k-mesh that avoids the points of high symmetry. Of three sites it is on the one that is lowest at a charge of −1, by 0.27 and 0.48 eV in PBEsol. Its other charges were started only there, and on another site its levels may differ. Of the four sites that Ge has, only three were calculated.", "Aligned by the mean electrostatic potential, HSE06's valence-band top lies 0.10 eV below r²SCAN's, and its conduction-band bottom 0.12 eV above r²SCAN's, whose gap is 0.48 eV with the supercell's settings. Unless it is said below, a deep level stays put while those edges move, so its depth changes by that edge's shift.", "No positive state was found to be stable in the gap (though the crossing (+1/0) lies only 0.09 eV inside the valence band).", "At a charge of −1, it has 3 Ge at 2.47 Å and 1 Ca at 3.07 Å, where Ge had 3 Ge at 2.49 Å and 1 Ca at 3.01 Å. At a charge of 0, with one unpaired electron and 36% of the atoms' spin on one Al and two Ge, it has 3 Ge at 2.46 to 2.49 Å and 1 Ca at 3.16 Å, where Ge had 3 Ge at 2.49 Å and 1 Ca at 3.01 Å.", "These energies put the crystal 13 meV per atom above its competing phases of other formulas, which is within the functional's error, so it is taken as level with them, which narrows the chemical potentials' range or fixes them.", "At a charge of −1 the defect can capture a hole from the valence-band top, which frees 0.42 eV. The atoms then move, by 1.0 amu^½ Å in mass-weighted distance, and give 0.07 eV to phonons, so the emission peaks at 0.35 eV. They relax too little within the cell for the phonons' energy to be told from noise, but by a classical estimate the band is 0.14 eV wide at half its height at 300 K. As it came, that energy is 22 meV, for a Huang–Rhys factor of 3.2, which is only for information. The two states' parabolas cross 0.43 eV up, which is the classical barrier to capture without light. Any error in HSE06's gap passes into these energies. With so little relaxation the barrier can't be told from noise either. In our tests in GaN, this method's emission peaks were 0.15 to 0.9 eV too low.", "At a charge of +1, where it isn't stable, the last carriers may be the band's own, which only so small a cell holds near the defect. Only the nearest neighbours are listed, so longer bonds may be left out.", "The remaining notes are on the crystal's structure and ground state.", "Learned potentials relaxed some other structures of this formula and put them higher, and DFT didn't calculate them, so one may still be lower.", "In r²SCAN, a gap as narrow as this crystal's is often half the real one, or less."]}, "run_times": {"this_property": ["Our DFT code, r²SCAN single point (42 atoms, 18 k-points): 36 s on 4 vCPUs (Intel Xeon).", "Our DFT code, HSE06 single point with band energies (42 atoms, 2×2×2 k-mesh, bands at 3 k-points): 6.2 min on 32 vCPUs (Intel Xeon).", "Our DFT code, r²SCAN single point with band energies (42 atoms, 32 k-points, bands at 4 k-points): 17 s on 16 vCPUs (AMD EPYC).", "Our DFT code, r²SCAN DFPT permittivity and Born charges with their ground state (42 atoms, 18 k-points): 22 min on 16 vCPUs (AMD EPYC).", "Our DFT code, r²SCAN DFPT Γ-point phonons with their ground state (42 atoms, 18 k-points): 5.1 h on 16 vCPUs (AMD EPYC).", "pydefect, finite-size charge corrections, 11 runs: 2 to 4 s each on 4 vCPUs (AMD EPYC), summing to 35 s.", "Its runs, timed or not, include those on the perfect crystal, and any on an element, but not those behind its hull of competing phases."]}}